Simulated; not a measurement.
{"material": "P6/mmm ThIr₅(10-10) on Cmcm TiSi₂(001)", "family": "joints between two conductors", "design": {"substrate": "TiSi2 Cmcm", "film": "ThIr5", "fit": 1}, "method": "One abrupt interface between two stoichiometric slabs in vacuum, at 0 K, with the film strained to the substrate. Each crystal was relaxed beforehand in r²SCAN+rVV10 in VASP. The learned potential PET-MAD ranked its faces and endings, and with D3 chose the arrangement, and but for a ferromagnet set the film's thinning and inner displacements and each slab's far face, which DFT holds as they are. r²SCAN+rVV10 in our DFT code (PAW, 480 eV, dipole correction) relaxed up to 6 Å on each side of the interface, and the same atoms of each slab alone, for up to three pairs of endings. The values are those of the pair with the highest work of separation less what its two cuts cost in the potential.", "check_against_measurements": {"summary": "The works were compared with published values for 30 pairs. The 6 pairs of solid elements, whose values rest on estimated surface energies, were 0.27 J/m² off (root mean square), but the 24 of a metal on a carbide, nitride or boride, mostly measured as liquid drops and then raised by 28% (the median by which the solid metals' calculated surface energies exceed their liquids' measured surface tensions), were 1.3 J/m² too high on average, and their differences hardly beat predicting none (1.15 against 1.26 J/m²). The work functions of 41 faces, nearly all of elements, were 0.31 eV off, and 0.11 eV too low on average. Works between other compounds, and the distance, are unchecked. About a fifth of the library was added after this comparison: most of its magnets, ordered alloys and semimetals, every crystal of over 24 atoms, and those with Pr, Nd or a noble gas.", "properties": {"work of separation": {"bar": "missed, with an error in a change of 1.18 J/m², against a bar of 0.45 and 1.44 for predicting no change", "least_change_taken_as_resolved": "1.45 J/m²"}, "contact potential": {"bar": "missed, with an error in a change of 0.41 eV, against a bar of 0.30 and 0.82 for predicting no change", "least_change_taken_as_resolved": "0.45 eV"}}}, "known_limit": "Where a line on other endings gives only their values, their warnings weren't printed. Such an ending may have a field, charge in its bands, next to no gap or rearranged atoms, as about half of those in a test of junctions did.", "warnings": ["Nothing tests whether the two crystals would react, or whether this interface could be grown. Other faces, endings or oxygen contents can give very different values."], "caution": "Some of these results are doubtful; see the notes after them.", "substrate": {"formula": "TiSi2", "space_group": "Cmcm", "lattice_lengths_A": [3.522, 13.501, 3.563], "face": "(001)", "cells_in_the_ending": 1, "outer_planes_before_relaxing": "TiSi₂, TiSi₂ at 1.8 Å", "bare_work_function_eV": 4.55}, "film": {"formula": "ThIr5", "space_group": "P6/mmm", "lattice_lengths_A": [5.281, 5.281, 4.333], "face": "(10-10)", "cells_in_the_ending": 1, "outer_planes_before_relaxing": "Ir, Ir₂ at 0.8 Å, Ir at 1.5 Å", "bare_work_function_eV": 5.66}, "fit": "4 cells of ThIr₅(10-10) on 4 of TiSi₂(001), with [1-213] along [1-10], in 95.1 Å² and 156 atoms; the film is strained by +4.6% and −0.6% in the plane and −2.5% along its normal", "values": {"work_of_separation_J_per_m2": 4.34, "shortest_distance_across_A": 2.28, "contact_potential_eV": 1.1}, "standard_errors": {}, "definitions": {"work_of_separation_J_per_m2": "The energy to part the interface into two relaxed slabs, with the film still strained.", "shortest_distance_across_A": "The shortest distance between an atom of the substrate and one of the film.", "contact_potential_eV": "The film's work function less the substrate's, on the bare faces that join."}, "search": ["the learned potential PET-MAD, with D3's dispersion, relaxed 32 placings of 2 pairs of endings, and has a work of separation of 5.17 J/m² for this one", "TiSi₂ ends, before relaxing and in one cell of its face, in TiSi₂, TiSi₂ at 1.8 Å", "ThIr₅ ends, before relaxing and in one cell of its face, in Ir, Ir₂ at 0.8 Å, Ir at 1.5 Å"], "other_endings": ["in the same DFT with ThIr₅ ending in ThIr, Ir at 1.5 Å, Ir₂ at 2.3 Å, which ranks 0.87 J/m² behind: contact potential −0.98 eV and work of separation 3.46 J/m²"], "bonding": "shortest distance across 2.28 Å (Ir–Si, the film's atom first); contacts within 1.17 times their covalent radii and 0.7 Å of both atoms' shortest: Ir–Si 30.5 per nm² at 2.28–2.77 Å, Ir–Ti 14.7 per nm² at 2.55–3.00 Å", "structure": {"cell_A": [[-1.761, 6.751, 0.0], [-12.328, -6.751, 0.0], [0.0, 0.0, 38.4]], "symbols": "Ti Si Si Ti Si Si Ti Si Si Ti Si Si Ti Si Si Ti Si Si Ti Si Si Ti Si Si Ti Si Si Ti Si Si Ti Si Si Ti Si Si Ti Si Si Ti Si Si Ti Si Si Ti Si Si Ti Si Si Ti Si Si Ti Si Si Ti Si Si Ti Si Si Ti Si Si Ti Si Si Ti Si Si Ti Si Si Ti Si Si Ti Si Si Ti Si Si Th Ir Ir Ir Ir Ir Th Ir Ir Ir Ir Ir Th Ir Ir Ir Ir Ir Th Ir Ir Ir Ir Ir Th Ir Ir Ir Ir Ir Th Ir Ir Ir Ir Ir Th Ir Ir Ir Ir Ir Th Ir Ir Ir Ir Ir Th Ir Ir Ir Ir Ir Th Ir Ir Ir Ir Ir Th Ir Ir Ir Ir Ir Th Ir Ir Ir Ir Ir", "substrate_atoms": 84, "positions_from_the_learned_potential_A": [[-7.04, -1.38, 7.39], [-8.81, 0.59, 7.19], [-7.05, 3.38, 7.34], [-7.04, 1.37, 9.07], [-5.28, -0.79, 9.11], [-7.04, -3.36, 9.05], [-7.04, -1.4, 10.89], [-8.81, 0.81, 10.86], [-7.05, 3.37, 10.86], [-7.04, 1.39, 12.62], [-5.28, -0.79, 12.62], [-7.04, -3.37, 12.62], [-7.07, -1.38, 14.4], [-8.81, 0.8, 14.44], [-7.01, 3.34, 14.45], [-7.04, 1.36, 16.2], [-5.28, -0.71, 16.22], [-7.06, -3.34, 16.0], [-7.09, -1.26, 17.96], [-9.14, 0.6, 19.18], [-6.71, 3.61, 18.3], [-3.52, -1.38, 7.39], [-5.28, 0.59, 7.19], [-3.52, 3.38, 7.34], [-3.52, 1.37, 9.07], [-1.76, -0.79, 9.11], [-5.28, 3.39, 9.05], [-3.52, -1.4, 10.89], [-5.28, 0.81, 10.86], [-3.52, 3.37, 10.86], [-3.52, 1.39, 12.62], [-1.76, -0.79, 12.62], [-5.28, 3.38, 12.62], [-3.54, -1.4, 14.38], [-5.32, 0.79, 14.39], [-3.55, 3.36, 14.38], [-3.5, 1.34, 16.06], [-1.71, -0.74, 16.07], [-5.26, 3.36, 16.21], [-3.32, -1.35, 17.8], [-5.01, 0.94, 18.07], [-3.21, 2.66, 18.12], [-1.76, 5.38, 7.39], [-1.76, 0.59, 7.19], [-12.33, -3.38, 7.34], [-12.33, -5.38, 9.07], [-12.33, -0.79, 9.11], [-1.76, 3.39, 9.05], [-1.76, 5.35, 10.89], [-1.76, 0.81, 10.86], [-12.33, -3.38, 10.86], [-12.33, -5.36, 12.62], [-12.33, -0.79, 12.62], [-1.76, 3.38, 12.62], [-1.75, 5.34, 14.33], [-1.76, 0.84, 14.33], [-12.31, -3.36, 14.37], [-12.32, -5.4, 15.98], [-12.32, -0.72, 16.06], [-1.78, 3.33, 16.06], [-1.71, 5.32, 17.72], [-1.57, 0.62, 18.07], [-12.49, -3.66, 17.86], [-10.57, -1.38, 7.39], [-12.33, 0.59, 7.19], [-8.81, -3.38, 7.34], [-10.57, 1.37, 9.07], [-8.81, -0.79, 9.11], [-10.56, -3.36, 9.05], [-10.57, -1.4, 10.89], [-12.33, 0.81, 10.86], [-8.81, -3.38, 10.86], [-10.57, 1.39, 12.62], [-8.81, -0.79, 12.62], [-10.57, -3.37, 12.62], [-10.55, -1.39, 14.37], [-12.29, 0.86, 14.34], [-8.84, -3.39, 14.43], [-10.6, 1.38, 16.18], [-8.88, -0.66, 16.31], [-10.58, -3.36, 16.21], [-10.83, -1.35, 17.93], [-12.57, 0.74, 17.98], [-9.29, -3.25, 18.38], [-11.48, -4.56, 30.87], [-12.16, -0.75, 31.21], [-1.97, 6.49, 29.8], [-1.66, 1.8, 28.8], [-12.87, -2.39, 29.17], [-11.38, -4.36, 28.11], [-10.28, -1.75, 26.67], [-0.97, 3.39, 26.75], [-11.33, -4.24, 25.25], [-12.75, -2.12, 24.5], [-1.53, 2.09, 24.5], [-10.27, -1.7, 23.59], [-11.39, -4.31, 22.47], [-12.31, -0.94, 22.14], [-14.08, -0.05, 20.12], [-1.49, 2.13, 19.85], [-12.64, -2.22, 19.83], [-11.11, -4.4, 19.69], [-5.32, -1.19, 30.87], [-6.0, 2.62, 31.21], [-8.13, 3.11, 29.8], [-7.83, -1.58, 28.8], [-6.71, 0.99, 29.17], [-5.22, -0.99, 28.11], [-4.11, 1.62, 26.67], [-7.13, 0.02, 26.75], [-5.16, -0.87, 25.25], [-6.59, 1.25, 24.5], [-7.69, -1.28, 24.5], [-4.03, 1.71, 23.63], [-5.08, -0.75, 22.47], [-6.07, 2.36, 22.13], [-6.26, -3.12, 20.71], [-7.76, -0.87, 20.35], [-6.74, 1.53, 19.56], [-5.23, -0.74, 19.66], [-3.12, 3.87, 30.87], [-2.04, 0.93, 31.21], [-4.17, 1.42, 29.8], [-5.63, 3.49, 28.8], [-2.75, -0.7, 29.17], [-3.02, 4.08, 28.11], [-0.15, -0.07, 26.67], [-3.17, -1.67, 26.75], [-2.96, 4.19, 25.25], [-2.63, -0.44, 24.5], [-5.49, 3.78, 24.5], [-0.11, -0.03, 23.63], [-2.9, 4.21, 22.45], [-2.01, 1.01, 22.18], [-4.11, 1.78, 20.32], [-5.44, 4.03, 20.25], [-2.63, -0.37, 20.13], [-2.95, 4.34, 19.64], [-9.28, 0.5, 30.87], [-8.2, -2.44, 31.21], [-10.34, -1.95, 29.8], [-11.79, 0.11, 28.8], [-8.91, -4.07, 29.17], [-9.18, 0.7, 28.11], [-6.31, -3.44, 26.67], [-9.33, -5.04, 26.75], [-9.13, 0.82, 25.25], [-8.79, -3.81, 24.5], [-11.66, 0.41, 24.5], [-6.22, -3.4, 23.57], [-9.02, 0.77, 22.4], [-8.26, -2.55, 22.28], [-10.12, -2.07, 20.52], [-11.38, 0.15, 19.96], [-8.58, -4.29, 20.43], [-8.84, 2.74, 18.17]], "relaxed_positions_A": [[-7.04, -1.38, 7.39], [-8.81, 0.59, 7.19], [-7.05, 3.38, 7.34], [-7.04, 1.37, 9.07], [-5.28, -0.79, 9.11], [-7.04, -3.36, 9.05], [-7.04, -1.4, 10.89], [-8.81, 0.81, 10.86], [-7.05, 3.37, 10.86], [-7.04, 1.39, 12.62], [-5.28, -0.79, 12.62], [-7.04, -3.37, 12.62], [-7.06, -1.36, 14.42], [-8.8, 0.77, 14.46], [-7.02, 3.36, 14.47], [-7.05, 1.37, 16.25], [-5.3, -0.72, 16.26], [-7.06, -3.32, 16.07], [-7.07, -1.3, 18.03], [-9.17, 0.56, 19.24], [-6.68, 3.51, 18.3], [-3.52, -1.38, 7.39], [-5.28, 0.59, 7.19], [-3.52, 3.38, 7.34], [-3.52, 1.37, 9.07], [-1.76, -0.79, 9.11], [-5.28, 3.39, 9.05], [-3.52, -1.4, 10.89], [-5.28, 0.81, 10.86], [-3.52, 3.37, 10.86], [-3.52, 1.39, 12.62], [-1.76, -0.79, 12.62], [-5.28, 3.38, 12.62], [-3.53, -1.38, 14.41], [-5.31, 0.78, 14.42], [-3.54, 3.36, 14.42], [-3.51, 1.35, 16.14], [-1.72, -0.76, 16.15], [-5.28, 3.38, 16.25], [-3.38, -1.33, 17.9], [-5.04, 0.93, 18.14], [-3.22, 2.61, 18.27], [-1.76, 5.38, 7.39], [-1.76, 0.59, 7.19], [-12.33, -3.38, 7.34], [-12.33, -5.38, 9.07], [-12.33, -0.79, 9.11], [-1.76, 3.39, 9.05], [-1.76, 5.35, 10.89], [-1.76, 0.81, 10.86], [-12.33, -3.38, 10.86], [-12.33, -5.36, 12.62], [-12.33, -0.79, 12.62], [-1.76, 3.38, 12.62], [-1.76, 5.36, 14.37], [-1.76, 0.79, 14.37], [-12.33, -3.37, 14.41], [-12.33, -5.4, 16.04], [-12.31, -0.71, 16.12], [-1.79, 3.34, 16.15], [-1.67, 5.35, 17.79], [-1.55, 0.66, 18.12], [-12.48, -3.6, 17.93], [-10.57, -1.38, 7.39], [-12.33, 0.59, 7.19], [-8.81, -3.38, 7.34], [-10.57, 1.37, 9.07], [-8.81, -0.79, 9.11], [-10.56, -3.36, 9.05], [-10.57, -1.4, 10.89], [-12.33, 0.81, 10.86], [-8.81, -3.38, 10.86], [-10.57, 1.39, 12.62], [-8.81, -0.79, 12.62], [-10.57, -3.37, 12.62], [-10.55, -1.37, 14.41], [-12.3, 0.83, 14.37], [-8.84, -3.38, 14.46], [-10.57, 1.4, 16.21], [-8.86, -0.65, 16.37], [-10.6, -3.36, 16.24], [-10.8, -1.38, 17.99], [-12.42, 0.78, 17.99], [-9.32, -3.36, 18.36], [-11.48, -4.58, 31.0], [-12.16, -0.77, 31.34], [-1.96, 6.47, 29.93], [-1.66, 1.78, 28.93], [-12.87, -2.4, 29.3], [-11.37, -4.38, 28.23], [-10.27, -1.77, 26.8], [-0.96, 3.38, 26.88], [-11.32, -4.26, 25.38], [-12.75, -2.14, 24.63], [-1.52, 2.08, 24.62], [-10.25, -1.72, 23.72], [-11.31, -4.27, 22.57], [-12.24, -0.95, 22.29], [-14.06, -0.1, 20.0], [-1.5, 2.1, 19.98], [-12.64, -2.26, 19.99], [-11.1, -4.44, 19.74], [-5.31, -1.21, 31.0], [-5.99, 2.6, 31.34], [-8.13, 3.09, 29.93], [-7.82, -1.59, 28.93], [-6.7, 0.97, 29.3], [-5.21, -1.01, 28.23], [-4.11, 1.6, 26.8], [-7.13, 0.0, 26.88], [-5.16, -0.89, 25.38], [-6.58, 1.23, 24.63], [-7.69, -1.3, 24.62], [-4.05, 1.67, 23.7], [-5.09, -0.83, 22.61], [-6.09, 2.4, 22.26], [-6.28, -3.08, 20.71], [-7.76, -0.87, 20.44], [-6.74, 1.53, 19.68], [-5.22, -0.71, 19.8], [-3.11, 3.86, 31.0], [-2.03, 0.92, 31.34], [-4.17, 1.41, 29.93], [-5.62, 3.47, 28.93], [-2.74, -0.72, 29.3], [-3.01, 4.06, 28.23], [-0.14, -0.08, 26.8], [-3.16, -1.69, 26.88], [-2.95, 4.18, 25.38], [-2.62, -0.45, 24.63], [-5.49, 3.76, 24.62], [-0.1, -0.03, 23.69], [-2.9, 4.17, 22.58], [-2.04, 0.95, 22.31], [-4.11, 1.76, 20.46], [-5.45, 4.01, 20.26], [-2.6, -0.39, 20.21], [-2.93, 4.31, 19.76], [-9.27, 0.48, 31.0], [-8.2, -2.46, 31.34], [-10.33, -1.97, 29.93], [-11.78, 0.09, 28.93], [-8.9, -4.09, 29.3], [-9.17, 0.68, 28.23], [-6.31, -3.46, 26.8], [-9.33, -5.06, 26.88], [-9.12, 0.8, 25.38], [-8.78, -3.83, 24.63], [-11.65, 0.39, 24.62], [-6.25, -3.44, 23.7], [-9.02, 0.76, 22.51], [-8.26, -2.61, 22.38], [-10.1, -2.11, 20.54], [-11.41, 0.1, 20.09], [-8.56, -4.31, 20.47], [-8.84, 2.71, 18.25]], "largest_force_eV_per_A": 0.05}, "notes_on_the_results": {"warnings": ["The interface has rearranged, moving an atom of Si in TiSi₂ by 1.3 Å and an atom of Ir in ThIr₅ by 2.2 Å. The work includes that, and another search could end elsewhere."]}, "run_times": ["structure search with the learned potential PET-MAD and D3 (156 atoms): 431 s on 16 vCPUs (AMD EPYC).", "r²SCAN+rVV10 relaxation of a slab in our DFT code, 5 runs (72 to 156 atoms): 74 to 1,715 s each on 16 vCPUs (AMD EPYC).", "r²SCAN+rVV10 single point of a slab in our DFT code, 2 runs (156 atoms): 261 to 368 s each on 60 vCPUs (AMD EPYC, Intel Xeon).", "r²SCAN+rVV10 single point of a slab in our DFT code, 3 runs (72 to 84 atoms): 71 to 347 s each on 16 vCPUs (AMD EPYC, Intel Xeon)."]}